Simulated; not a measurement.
{"formula": "Rb3Dy2ErS6", "space_group": "C2/m", "property": "band gap", "method": {"name": "HSE06, without phonons or spin–orbit coupling", "program": "our DFT code", "known_error": "In our tests on six semiconductors with 4f electrons in the core, HSE06's gap was narrower than the measured one, mostly an edge of absorption, by 0.35 eV on average and by up to 0.6."}, "notes": ["HSE06's band edges were sought on its k-mesh, at points where the ground state's bands lie at or near their edges, and where its own levels pointed to a narrower gap. So a place that symmetry doesn't fix is usually taken from those bands, and is only rough.", "Real 4f levels can lie within the gap, and absorb light below it.", "Coordinates of k are in the reciprocal axes of the conventional cell.", "The remaining notes are on the crystal's structure and ground state.", "Dy and Er are calculated as trivalent, with their 4f electrons held in the core, so those moments and levels are left out. Their PAW files are pslibrary's, regenerated with an added f projector that was set by agreement with VASP."], "values": {"band_gap_eV": 3.2, "gap_type": "indirect", "valence_top_at": "Γ", "conduction_bottom_at": "zone-boundary point k = (0, 1, 0)", "least_direct_gap_eV": 3.63, "least_direct_gap_at": "near k = (0.5, 0.39, −0.5)"}, "structure": {"cell": {"a": 6.968, "b": 12.069, "c": 7.954, "beta": 106.98}, "sites": [["Rb", "2a", 0, 0, 0], ["Rb", "4g", 0, 0.3329, 0], ["Dy", "4h", 0, 0.1666, 0.5], ["Er", "2d", 0, 0.5, 0.5], ["S", "4i", 0.2334, 0, 0.6933], ["S", "8j", 0.2299, 0.3345, 0.6931]], "relaxed_in": "r²SCAN+rVV10", "starting_structure": "a calculated one from the Alexandria database"}, "ground_state": {"method": "r²SCAN+rVV10", "program": "our DFT code", "energy_above_hull_meV_per_atom": 0, "band_gap_eV": 2.6, "magnetic_order_without_4f_moments": "none"}, "run_times": {"this_property": ["Our DFT code, HSE06 single point with band energies (12 atoms, 30 k-points, bands at 5 k-points): 3.3 min on 16 vCPUs (Intel Xeon)."]}}